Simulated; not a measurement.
{"formula": "CaNiP2O7", "space_group": "P-1", "property": "relaxed structure and formation energy", "method": {"name": "r²SCAN+U (U = 2.4 eV on Ni)", "program": "dft", "known_error": "On oxides and halides with a U in our tests, it missed measured formation enthalpies by 0.03 eV per atom and volumes by 1% on average. Its competing phases and elements may have used any of our builds. Put on one zero, their energies agreed within 0.13 meV per atom in nine of ten, but about one magnetic run in fifty ended in another state."}, "notes": ["DFT took every step of the relaxation. No distortion of lower symmetry was looked for, except any that an order of spins or orbitals brings, so the crystal may be unstable against one.", "The hull is built from a list of measured and predicted phases of these elements, in the same method. Most of those were relaxed by a learned potential and then loosely by DFT, which in a few left the potential's cell as it was.", "The energies of the metals with a U, and of O₂, F₂ and Cl₂, each have a shift that is fitted to measured formation enthalpies.", "A label such as P1 counts that element's sites, in the structure's order.", "The formation energy is relative to fcc Ca, Ni's fitted energy, black P (measured enthalpies usually start from red P or else from white P, which lies higher) and O₂'s fitted energy.", "Its gap is called direct or indirect in the zone of the magnetic cell, which is twice as large as the crystal's primitive cell and folds its bands.", "In our tests on oxides of divalent Mn or Ni, the gap in r²SCAN with a U was mostly too narrow, by up to 1.8 eV.", "r²SCAN+U can choose the wrong magnetic order, or give one to a crystal that really has none."], "caution": "Some of these results are doubtful; see the notes after them.", "values": {"formation_energy_eV_per_atom": -2.601, "energy_above_hull_meV_per_atom": 6, "band_gap_eV": 4.21, "gap_is_direct": false, "least_direct_gap_eV": 4.23, "density_g_per_cm3": 3.65, "volume_Å3_per_atom": 11.29, "magnetic_order": "antiferromagnetic", "kind_of_order_is_decided_in_this_method": true, "net_moment_μB_per_formula_unit": 0.0, "dimensions_of_bonding": 3, "is_polar": false, "nearest_neighbours_Å": {"P–O": 1.5, "Ni–O": 2.03, "Ca–O": 2.31}, "neighbours": {"Ca": "7 O at 2.31 to 2.87 Å [1 more O at 3.11 Å]", "Ni": "6 O at 2.03 to 2.20 Å [NiO₆ octahedron, angles 80 to 96°]", "P1 and P2": "4 O at 1.50 to 1.64 Å", "O1": "1 P at 1.53 Å and 2 Ni at 2.10 and 2.15 Å", "O2": "1 P at 1.50 Å and 2 Ca at 2.31 Å", "O3": "1 P at 1.50 Å and 1 Ni at 2.06 Å (P–O–Ni 135°)", "O4 and O6": "1 P at 1.52 to 1.53 Å, 1 Ni at 2.03 to 2.10 Å (P–O–Ni 127 to 135°) and 1 Ca at 2.31 to 2.37 Å", "O5": "1 P at 1.54 Å, 1 Ni at 2.20 Å and 2 Ca at 2.35 and 2.64 Å", "O7": "2 P at 1.60 and 1.64 Å (131° apart) and 1 Ca at 2.87 Å"}, "shortest_distances_of_other_pairs_Å": {"Ni–Ni": 3.14, "Ca–Ni": 3.51, "Ca–Ca": 3.71}, "lowest_mixture_of_other_formulas": [{"formula": "CaNi3(P2O7)2", "space_group": "P2_1/c", "share_of_atoms": 0.667, "formation_energy_eV_per_atom": -2.362, "structure_is_from": "the Materials Project"}, {"formula": "Ca2P2O7", "space_group": "P4_1", "share_of_atoms": 0.333, "formation_energy_eV_per_atom": -3.098}], "energy_above_that_mixture_meV_per_atom": 6}, "measured": ["Measured at an unlisted temperature: a = 6.536 Å, b = 6.515 Å, c = 6.433 Å, α = 82.70°, β = 87.50° and γ = 66.40° (Funke et al., Zeitschrift für anorganische und allgemeine Chemie 630, 1040, 2004; COD 1537178). The relaxed volume is 0.2% smaller. In the measured cell, the relaxed fractional coordinates put the farthest atom 0.51 Å from its measured place. One Ca atom's 7 nearest O in the measured crystal lie at a mean of 2.47 Å, and in the relaxed one the same atoms lie at a mean of 2.61 Å. Either the calculation or the measurement may be at fault, since published coordinates are often much less sure than the cell.", "Measured: volume 11.32 Å³/atom (diffraction)."], "structure": {"cell": {"a": 6.498, "b": 6.474, "c": 6.453, "alpha": 80.73, "beta": 83.99, "gamma": 68.14}, "sites": [["Ca", "2i", 0.2562, 0.2799, 0.4102], ["Ni", "2i", 0.2179, 0.9071, 0.8596], ["P", "2i", 0.2396, 0.7896, 0.3663], ["P", "2i", 0.3409, 0.3603, 0.8889], ["O", "2i", 0.1259, 0.9612, 0.1814], ["O", "2i", 0.1092, 0.6504, 0.473], ["O", "2i", 0.1884, 0.596, 0.9135], ["O", "2i", 0.25, 0.2212, 0.783], ["O", "2i", 0.3156, 0.8988, 0.5229], ["O", "2i", 0.4522, 0.2296, 0.0914], ["O", "2i", 0.459, 0.6075, 0.2756]], "relaxed_in": "r²SCAN+U (U = 2.4 eV on Ni)", "before_relaxation": {"source": "a calculated one from the Materials Project", "space_group": "P-1", "cell": {"a": 6.313, "b": 6.556, "c": 7.019, "alpha": 83.26, "beta": 89.76, "gamma": 68.2}, "sites": [["Ca", "2i", 0.2033, 0.2726, 0.3757], ["Ni", "2i", 0.2516, 0.8719, 0.8042], ["P", "2i", 0.2533, 0.7804, 0.3734], ["P", "2i", 0.3379, 0.3411, 0.8791], ["O", "2i", 0.088, 0.9977, 0.2614], ["O", "2i", 0.1426, 0.6208, 0.451], ["O", "2i", 0.1743, 0.584, 0.8557], ["O", "2i", 0.2566, 0.1887, 0.7778], ["O", "2i", 0.3802, 0.8447, 0.5308], ["O", "2i", 0.4203, 0.2526, 0.09], ["O", "2i", 0.4329, 0.6516, 0.2272]]}}, "notes_on_the_results": {"notes": ["The crystal's relaxation moved far from the starting structure.", "Through its 7 O, Ca shares edges with 2 Ca, 2 Ni and 1 P, and corners with 6 P. Through its 6 O, Ni shares edges with 2 Ca and 1 Ni, and corners with 6 P. Through its 4 O, P1 shares an edge with 1 Ca, and corners with 3 Ca, 3 Ni and 1 P (P–O–P 131°). Through its 4 O, P2 shares corners with 3 Ca, 3 Ni and 1 P (P–O–P 131°).", "Started from a learned potential's guess instead, DFT relaxes the crystal into another form, which isn't clearly lower.", "Occupations of the d shells' natural orbitals, out of 1 for each spin, with U = 2.4 eV on Ni: Ni, majority 1.00 × 4, 0.99 and minority 1.00 × 3, 0.12, 0.10."]}, "run_times": {"relaxation_and_ground_state": ["The learned potential PET-OMat, first guess at the structure, which DFT may not use (22 atoms): 16 s on 4 vCPUs (AMD EPYC).", "r²SCAN+U single point, 58 runs (spin-polarised): from 6 s (22 atoms, 36 k-points, light settings) to 54 s (44 atoms, 75 k-points) on 16 vCPUs (AMD EPYC), summing to 14 min.", "r²SCAN+U single point, 2 runs (22 atoms, light settings): 9 s (36 k-points) and 9 s (48 k-points) on 4 vCPUs (AMD EPYC).", "r²SCAN+U relaxation, 4 runs (22 atoms, spin-polarised): from 7 s (3×3×3 k-mesh, 2 steps) to 21 s (24 k-points, 11 steps) on 16 vCPUs (AMD EPYC), summing to 61 s.", "r²SCAN+U single point with band energies, 2 runs (44 atoms, 90 k-points, spin-polarised): 93 s (bands at 60 k-points) and 2.1 min (bands at 108 k-points) on 16 vCPUs (AMD EPYC).", "Together these used 5.0 vCPU-hours."]}}